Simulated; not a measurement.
{"formula": "HfTiAsP", "space_group": "P-6m2", "property": "plasma frequency and Fermi velocity", "method": {"name": "r²SCAN", "program": "The DFT code and BoltzTraP2 26.3.1", "known_error": "In our tests on 28 metals, its plasma frequencies missed the measured ones by 13% in the median and were mostly too high, most of all in the magnets Fe and FeSn, at 1.7 and 2.6 times the measured."}, "notes": ["BoltzTraP2 interpolated the bands from 762 irreducible k-points. The sums over the Fermi surface are at 300 K, without spin–orbit coupling. The plasma frequency is Drude's, unscreened. All electrons are taken to have one mean free path λ, which isn't calculated. Correlations that make electrons heavier are left out."], "structure": {"cell": {"a": 3.642, "c": 12.187}, "sites": [["Hf", "2g", 0, 0, 0.3565], ["Ti", "2h", "1/3", "2/3", 0.1333], ["As", "1a", 0, 0, 0], ["As", "1d", "1/3", "2/3", 0.5], ["P", "2i", "2/3", "1/3", 0.2374]], "relaxed_in": "r²SCAN", "starting_structure": "a calculated one from the Open Quantum Materials Database"}, "values": {"plasma_frequency_eV": 2.55, "rms_fermi_velocity_1e5_m_per_s": 3.67, "resistivity_times_mean_free_path_1e-16_ohm_m2": 30.1, "lowest_plasma_frequency_eV": 1.92, "highest_plasma_frequency_eV": 2.82, "resistivity_times_mean_free_path_along_best_axis_1e-16_ohm_m2": 25.7, "resistivity_times_mean_free_path_along_worst_axis_1e-16_ohm_m2": 45.8}, "ground_state": {"method": "r²SCAN", "program": "dft", "energy_above_hull_meV_per_atom": 6, "magnetic_order": "none"}, "notes_on_the_results": {"notes": ["The plasma frequency is 2.82 eV in the ab plane and 1.92 along c, with a root mean square of 2.55. On their own k-mesh, these sums have 0.32 states per eV and atom at the Fermi level.", "The resistivity times λ is 25.7 × 10⁻¹⁶ Ω m² in the ab plane and 45.8 along c, with a harmonic mean of 30.1."]}, "run_times": {"this_property": ["r²SCAN single point with band energies, 2 runs (8 atoms, 484 k-points): 20 s (bands at 63 k-points) and 29 s (bands at 148 k-points) on 4 vCPUs (AMD EPYC).", "r²SCAN single point with band energies, 5 runs (8 atoms, 484 k-points): from 8 s (bands at 325 k-points) to 23 s (bands at 762 k-points) on 16 vCPUs (AMD EPYC), summing to 88 s.", "BoltzTraP2, band interpolation and Boltzmann transport, 4 runs (8 atoms, 9 bands): from 4 s (63 irreducible k-points) to 7 s (762 irreducible k-points) on 4 vCPUs (AMD EPYC), summing to 19 s.", "Together these used 28 vCPU-minutes."]}}